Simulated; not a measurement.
{"formula": "ZnSnAsP", "space_group": "I2_12_12_1", "property": "point defect", "of": {"defect": "C on As's site"}, "method": {"name": "DD-RSH-CAM supercell at one k-point, with the atoms held where r²SCAN left them after a search in PBEsol, and corrected for its size", "program": "VASP 6.6.1, with our DFT code for the band gap and the permittivities, and pydefect 0.10.1 for the correction", "known_error": "Four deep acceptors' levels were 0.4 to 1.2 eV deeper than measured."}, "notes": ["Charges from +1 to −1 were calculated, in a supercell of 48 atoms whose images lie 10.8 Å apart. There, at one mean-value k-point, away from Γ, VASP relaxed eight defect structures with PBEsol, and then, with r²SCAN, the best at each charge that the defect held. A relaxation stops, often at its first step in the second functional, once it is predicted to gain under 4 meV more in the first or 8 meV in the second, and that gain is counted. One that runs out of steps may have up to 50 meV left. The size correction (after Kumagai and Oba) uses a static permittivity of 14.1 to 14.3 by axis.", "Only the nearest neighbours are listed, so longer bonds may be left out.", "A shallow level's depth isn't the hybrid's own, since the model takes its mass and permittivity from the study in r²SCAN."], "caution": "Some of these results are doubtful; see the notes after them.", "values": {"host_band_gap_eV": 1.22, "stable_charges": [0, -1], "transition_levels": [{"charges": "0/-1", "above_valence_band_eV": 0.02, "below_conduction_band_eV": 1.19, "kind": "shallow acceptor"}]}, "structure": {"cell": {"a": 5.737, "b": 5.766, "c": 11.557}, "sites": [["Zn", "4c", 0, 0.25, 0.1164], ["Sn", "4c", 0, 0.25, 0.6236], ["As", "4a", 0.779, 0, 0.25], ["P", "4b", 0.25, 0.0169, 0]], "relaxed_in": "r²SCAN", "starting_structure": "a calculated one, made by putting other elements into a structure from the Materials Project or the Crystallography Open Database and relaxing it with the learned potential PET-OMat"}, "ground_state": {"method": "r²SCAN", "program": "our DFT code", "energy_above_hull_meV_per_atom": 5, "magnetic_order": "none"}, "notes_on_the_results": {"notes": ["VASP then ran DD-RSH-CAM on two of the defect's structures and on the perfect cell, with the atoms held. Those are the states that were stable in r²SCAN or might become so, and the hybrid hasn't tested any other charge. The valence-band top is the perfect cell's highest level, moved by r²SCAN's step from its k-point to the true top, and the gap of 1.2 eV is DD-RSH-CAM's by our DFT code. These values leave out spin–orbit coupling, which narrows the ground state's gap by 0.06 eV. DD-RSH-CAM's share of exact exchange falls from 100% at short range to 8% at long range, which is the inverse of the crystal's electronic permittivity, and is half way between at 0.4 Å.", "As the Fermi level rises through the gap, the defect's charge goes from 0 to −1. (0/−1) is shallow: no deeper state of its hole was found, and a hydrogen-like model with a calculated band mass of 0.3 free-electron masses binds it by roughly 0.021 eV. No positive state was found to be stable in the gap.", "Counting from the valence-band top, the study from r²SCAN's energies, in HSE06's gap of 1.1 eV, has (0/−1) shallow, about 0.021 eV from the valence-band top by a hydrogen-like model.", "At a charge of −1, it has 2 Zn at 2.05 Å and 2 Sn at 2.18 Å, where As had 2 Zn at 2.46 Å and 2 Sn at 2.60 Å.", "In DD-RSH-CAM some of the charge is in a band at a charge of 0, so that state is left out.", "These further numbers aren't settled. A state at a charge of 0 isn't counted, since some of the charge is in a band. If it is counted, then by DD-RSH-CAM's own states, at 0 and −1, (0/−1) lies 0.14 eV above the valence-band top. The energy of so spread a hole depends on the cell. At its one k-point, the perfect crystal's highest filled level lies 0.15 eV below the valence-band top, and the hole gains up to 0.15 eV by exchange with itself.", "The remaining notes are on the crystal's structure and ground state.", "At its size, the gap in r²SCAN is typically 20 to 40% too narrow, by our tests, and can be under half the real one."]}, "run_times": {"this_property": ["Our DFT code, r²SCAN DFPT permittivity and Born charges with their ground state (8 atoms, 200 k-points, further k-points of its own for the field's response): 98 s on 16 vCPUs (AMD EPYC).", "Our DFT code, RPA@r²SCAN dielectric matrix at one q-point with its ground state (8 atoms, 4 k-points, 797 empty bands, 150 eV screening cutoff): 15 s on 16 vCPUs (AMD EPYC).", "Our DFT code, DD-RSH-CAM single point (8 atoms, 75 k-points): 64 s on 16 vCPUs (AMD EPYC).", "Our DFT code, DD-RSH-CAM's screened stand-in single point with band energies (8 atoms, 75 k-points, bands at 1 k-point): 81 s on 16 vCPUs (AMD EPYC).", "Our DFT code, r²SCAN single point (8 atoms, 48 k-points): 7 s on 4 vCPUs (AMD EPYC).", "Our DFT code, HSE06 single point with band energies (8 atoms, 75 k-points, bands at 1 k-point): 56 s on 16 vCPUs (AMD EPYC).", "Our DFT code, r²SCAN single point with band energies (8 atoms, 5×5×5 k-mesh, bands at 4 k-points): 12 s on 4 vCPUs (AMD EPYC).", "Our DFT code, r²SCAN DFPT Γ-point phonons, permittivity and Born charges with their ground state (8 atoms, 200 k-points, further k-points of its own for the field's response): 6.9 min on 16 vCPUs (AMD EPYC).", "pydefect, finite-size charge corrections, 8 runs: 2 to 5 s each on 4 vCPUs, summing to 23 s.", "Its runs, timed or not, include those on the perfect crystal, and the semilocal search for the defect's structures."]}}